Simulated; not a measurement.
{"formula": "BaAg2SiSe3S", "space_group": "Cm", "property": "large polarons", "method": {"name": "r²SCAN+rVV10, by Fröhlich's model and Feynman's solution of it, from the band masses, the Born charges and the vibrations at Γ, with the response to a field in r²SCAN", "program": "dft", "known_error": "In our tests on six simple semiconductors and halides, the electrons' coupling lay within 20% of the value that follows from measurements in five (listed by Devreese, arXiv:cond-mat/0004497) and was half of it in CuCl (whose measured phonon we took from memory), and holes, edges of d or f bands and compounds of Pb, Bi or Po weren't tested."}, "notes": ["Spin–orbit coupling is left out. Where an edge is made of the levels of Se, other than s levels, it can change that carrier's mass severalfold, and the other values change with the mass.", "Masses are in electron masses, at the polar phonons' energy from each band edge, and α is the Fröhlich coupling. The model leaves out short-range forces, which can trap a carrier whatever its α.", "Here k is in the reciprocal vectors of the cell that is given.", "The remaining notes are on the crystal's structure and ground state.", "r²SCAN+rVV10 puts Cu's and Ag's filled d levels too high, so such a compound's gap is typically 0.6 to 1.1 eV too narrow, and can close."], "caution": "Some of these results are doubtful; see the notes after them.", "values": {"electron_frohlich_coupling": null, "electron_polaron_binding_meV": null, "electron_polaron_mass_m_e": null, "hole_frohlich_coupling": null, "hole_polaron_binding_meV": null, "hole_polaron_mass_m_e": null, "mean_longitudinal_polar_phonon_meV": null}, "structure": {"cell": {"a": 8.171, "b": 9.932, "c": 6.347, "beta": 129.27}, "sites": [["Ag", "4b", 0, 0.2435, 0], ["Ba", "2a", 0.4861, 0, 0.4889], ["Si", "2a", -0.0059, 0, 0.513], ["Se", "2a", 0.6525, 0, 0.1233], ["Se", "4b", 0.1473, 0.1893, 0.5059], ["S", "2a", 0.0221, 0, 0.8692]], "relaxed_in": "r²SCAN+rVV10", "starting_structure": "a calculated one from the Open Quantum Materials Database"}, "ground_state": {"method": "r²SCAN+rVV10", "program": "dft", "energy_above_hull_meV_per_atom": 11, "magnetic_order": "none"}, "notes_on_the_results": {"notes": ["A vibration at Γ is too near zero to tell whether the crystal would distort. It lies at 13i cm⁻¹, and its kinetic energy is 99% Ag.", "ε∞ is 6.41. What follows is for the undistorted crystal, and leaves out any vibration that stays imaginary with the long wave's own field. By the others, 1/ε∞ − 1/ε₀, as a mean over directions, is 0.0617. The longitudinal polar modes that screen most lie between 15 and 53 meV. One mean stands for them only roughly. Of all this, only ε∞ counts as a value.", "Electrons, at Γ: the conductivity mass is 0.20, and α uses ⟨√m⟩² = 0.20. Summed over the polar modes, α is 0.71, and with a mean phonon of 22 meV the length √(ħ/2mω) is 29.3 Å. The polaron is bound by 16.0 meV, and its mass is 0.22. None of these numbers for the electrons counts as a value, since the crystal may distort.", "Holes, at the zone-boundary point k = (1, 0, −0.5): the conductivity mass is 0.44, and α uses ⟨√m⟩² = 0.45. Summed over the polar modes, α is 1.06, and with a mean phonon of 22 meV the length √(ħ/2mω) is 19.5 Å. The polaron is bound by 24.2 meV, and its mass is 0.53. None of these numbers for the holes counts as a value, since the crystal may distort.", "With so narrow a calculated gap, ε∞ and a light band's mass can be far off, and the polarons' values with them."]}, "run_times": {"this_property": ["r²SCAN+rVV10 finite-difference Γ-point phonons with their ground state (8 atoms, 5×5×5 k-mesh): 3.0 min on 16 vCPUs (Intel Xeon).", "r²SCAN DFPT permittivity and Born charges with their ground state (8 atoms, 5×5×5 k-mesh, further k-points of its own for the field's response): 36 s on 16 vCPUs (AMD EPYC).", "r²SCAN+rVV10 single point with band energies, 2 runs (8 atoms, 5×5×5 k-mesh, bands at 105 k-points): 18 to 31 s each on 16 vCPUs (Intel Xeon).", "Together these used 71 vCPU-minutes."]}}